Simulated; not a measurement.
{"formula": "ZnV2O6", "space_group": "C2/m", "property": "core-level shift in X-ray photoemission", "of": {"line": "V 2p", "reference": "vanadium, in space group 229"}, "method": {"name": "r²SCAN without spin–orbit coupling, with a core electron taken out of one atom in a supercell of 54 atoms, and the valence electrons relaxed (ΔSCF). Our own script subtracts the reference crystal's result", "program": "VASP 6.6.1, with our DFT code and pydefect 0.10.1 for a charged supercell's images", "known_error": "In our tests on 16 lines of oxides with a gap, 11 shifts were 0.4 to 1.5 eV above the measured ones, by 1.1 on average, and the others, which were Ti's and those of the narrow-gap Bi₂O₂Se, were up to 0.8 below them."}, "notes": ["The hole leaves the supercell charged. The screening part includes a correction of +0.46 eV for its periodic images, with the electrons' permittivity of 4.7 to 5.9 that our DFT code gives in r²SCAN.", "Counted from the valence band's top, as the known error's measurements of such crystals are too, a shift tells as much of that top as of the atom's charge. Counted from the Fermi level, as most spectra are, the line would lie higher by up to that top's real distance from the conduction band. The top is r²SCAN's, whose error differs between kinds of state, so a small shift between two crystals with unlike tops may be the functional's.", "A positive shift is a higher binding energy than the reference's. The initial-state part is from the level's depth in the ground state, and the screening part is positive where the hole is screened less well than in the reference. Satellites, vibrations and surfaces are left out.", "The level's depth is from the crystal's own cell, and the screening part from two runs of the supercell with the same settings, with the hole and without. There the hole's atom is a species of its own, and the others may have softer PAW files.", "The reference was calculated at its measured structure.", "The remaining notes are on the crystal's structure and ground state.", "A measured crystal that otherwise matches it is reported with a distortion to a lower symmetry, which the calculated one lacks.", "In our tests on thirteen oxides of pentavalent V, the gap in r²SCAN was from 13% narrower than the measured one to 30% wider, and more often wider."], "values": {"binding_energy_from_the_valence_band_top_eV": 514.66, "binding_energy_shift_eV": 2.56, "initial_state_part_eV": 0.93, "screening_part_eV": 1.63, "counted_from": "the valence band's top", "reference_counted_from": "the Fermi level"}, "structure": {"cell": {"a": 9.265, "b": 3.478, "c": 6.632, "beta": 110.34}, "sites": [["Zn", "2a", 0, 0, 0], ["V", "4i", 0.1958, 0, 0.6607], ["O", "4i", 0.0379, 0, 0.7276], ["O", "4i", 0.3059, 0, 0.4325], ["O", "4i", 0.3458, 0, 0.8888]], "relaxed_in": "r²SCAN", "starting_structure": "a calculated one from the Materials Project"}, "ground_state": {"method": "r²SCAN", "program": "our DFT code", "energy_above_hull_meV_per_atom": 4, "magnetic_order": "none"}, "run_times": {"this_property": ["Our DFT code, r²SCAN DFPT permittivity and Born charges with their ground state (9 atoms, 200 k-points, further k-points of its own for the field's response): 6 s on 16 vCPUs (AMD EPYC).", "pydefect, image-charge correction: 2 s on 4 vCPUs (AMD EPYC).", "Its runs, timed or not, include those on its reference."]}}